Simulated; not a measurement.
{"formula": "SrMg2Pd2", "space_group": "I4/mmm", "property": "orbital make-up of the electronic states", "method": {"name": "r²SCAN, with Löwdin's projections of the states", "program": "our DFT code", "known_error": "In our tests on 61 crystals, our DFT code and VASP agreed within 0.05 eV on a centre and 1 point on a share nine times in ten, but another choice of orbitals often changes a share by 10 to 60% of itself, and typically moves a centre by 0.1 eV, or by 0.3 for an early metal's d and 0.7 for a metal's p."}, "notes": ["Our DFT code projects the states on free atoms' orbitals, made orthogonal by Löwdin's method, and our own script averages over energy, so counts and shares are approximate.", "A shell's centre is the mean energy of the middle 80% of its filled states, over all its element's atoms, and its marks are the means around their 10% and 90% points. Its count includes its share of the bonds, so a formally empty shell has one too.", "Energies are from the Fermi level, and states are counted down to −12 eV. A shell may have gaps between its marks, so its centre is a mean and needn't be a level. Weight in a distant band can pull a mark far out, and the centre too.", "Densities of states are of both spins, and are converged to about 5%, except beside narrow peaks and in dips. Those at the Fermi level are averaged over about 0.1 eV, so beside a steep edge they take in its tail.", "The empty d shell of Sr is projected on for the shares, and not for the counts.", "The d shell of Sr is wide enough to take in part of the neighbours' states, so its weight at the Fermi level can be too high."], "caution": "Some of these results are doubtful; see the notes after them.", "structure": {"cell": {"a": 4.31, "c": 11.889}, "sites": [["Sr", "2a", 0, 0, 0], ["Mg", "4d", 0, 0.5, 0.25], ["Pd", "4e", 0, 0, 0.3865]], "relaxed_in": "r²SCAN", "starting_structure": "a calculated one from the Open Quantum Materials Database"}, "values": {"filled_shells": {"Pd 4d": {"electrons_per_atom": 9.7, "centre_eV": -2.97, "lower_mark_eV": -3.7, "upper_mark_eV": -2.2}}, "states_at_the_fermi_level_per_eV_per_atom": 0.34, "mean_states_per_eV_per_atom_in_ranges_from_the_fermi_level": {"−1.5 to 0 eV": 0.3, "−0.3 to 0 eV": 0.37, "0 to 0.3 eV": 0.35, "0 to 1.5 eV": 0.46}, "shares_at_the_fermi_level_percent": {"Sr 4d": 22, "Pd 4d": 13, "the rest": 64}, "states_at_the_fermi_level_per_eV_per_atom_of_its_element": {"Sr 4d": 0.38, "Pd 4d": 0.11}}, "ground_state": {"method": "r²SCAN", "program": "our DFT code", "energy_above_hull_meV_per_atom": 29, "magnetic_order": "none"}, "notes_on_the_results": {"notes": ["Within 1.5 eV of the Fermi level the density of states, per eV and atom and averaged over about 0.1 eV, is highest (0.55) at the upper end of that range. Within 1.5 eV of the Fermi level it is lowest (0.25) at −1.25 eV.", "The rest of the states lies in shells that aren't named, such as most elements' outer s, or in no orbital, as between the atoms. At the Fermi level it is so large that the named shells are a poor description. Most metals' empty p shells aren't projected on, so their neighbours' counts and shares take in part of that weight."]}, "run_times": {"this_property": ["Our DFT code, r²SCAN single point with density of states, 2 runs (5 atoms, 9×9×9 k-mesh, 16×16×16 k-mesh for the density of states): 30 to 33 s each on 4 vCPUs (AMD EPYC).", "Of these, the runs added for the analysis of the shells (methods run: r²SCAN) used 2.0 vCPU-minutes.", "Of these, the runs added for the analysis of the Fermi level (methods run: r²SCAN) used 2.2 vCPU-minutes.", "A calculation may also rest on runs that weren't added for it."]}}